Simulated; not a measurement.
{"title": "PF₃ breaking its P–F bond, on bare anatase TiO₂(101)", "sort": "an etchant's dissociation", "process": "chemical etching, by neutral molecules or atoms in a vacuum, with no ions, light or solvent", "equation": "the surface + PF₃(g) → F (on 1 Ti) + PF₂ (on 1 O and 1 Ti)", "notation": "A star marks an atom that is bound to the rest of the solid, a dot a dangling bond, and (g) one molecule or atom in the gas.", "surface": "bare anatase TiO₂(101).", "molecules": ["PF₃, phosphorus trifluoride"], "series": [{"series": "A molecule breaks one of its bonds on a bare surface (the surface: bare anatase TiO₂(101))", "what_changes": "the etchant", "here": "PF₃"}, {"series": "A molecule breaks one of its bonds on a bare surface (the etchant: PF₃)", "what_changes": "the surface and its site", "here": "bare anatase TiO₂(101)"}], "method": {"slab": "The slab was cut from the bulk crystal, with 4 corrugated layers, of which the lowest is held. Its back is bare and relaxed. For this record DFT relaxed all but the 36 held atoms of the slab's 144 (Ti₄₈O₉₆), in a periodic cell of 11.33 by 10.25 Å at 90° (1.16 nm²) that is 30 Å high. The cell's sides and the held atoms' places were set beforehand, with our DFT code, another plane-wave PAW code.", "dft": "Plane-wave PAW DFT in VASP 6.6.1, with a cutoff of 500 eV, the Γ point alone, Gaussian smearing of 0.01 eV and a dipole correction. Each gas is one molecule in a box, at the same cutoff. The PAW datasets are VASP's F_GW_new, O_GW_new, P_h and Ti_sv_GW, whose projectors are applied in real space on slabs. Structures were converged on r²SCAN+rVV10's own forces, to 0.03 eV/Å unless a doubt says otherwise, by our optimiser, in which a learned potential only chooses the next point. Each energy is then a single point from a fresh start, with its total moment held at a whole number. Where a closed shell on a slab had orbitals that polarise easily, or a narrow gap, a start with opposed moments was tried too, and a triplet if that won, if the gap was narrow or, in r²SCAN+rVV10, if one atom had filled and empty levels close together. A molecule with a small gap was tried at other total moments. Other methods began from r²SCAN+rVV10's moments, and on a slab kept an open shell's total. The lowest state is given, and that search can miss a lower one. The values in HSE06-D3(BJ), rev-vdW-DF2 and RPBE are such single points on r²SCAN+rVV10's structures, and not those methods' own minima or saddles. RPBE has no dispersion term, so can put a state that dispersion binds, as it does a large adsorbed molecule, far too high. Short launches in RPBE start each run, seed its spins, and print the charges of r²SCAN+rVV10's orbitals, which they then hold still. Their energies and forces, of which VASP can warn, aren't used. HSE06's exact exchange is on VASP's coarser grid (PRECFOCK = Fast), which by an estimate puts about 1% of such cases off by 0.02 to 0.05 eV, or over 10% of a small value.", "search": "Paths were searched with the potential PET-MAD (PET-MAD-S 1.6, learned from r²SCAN without spin), with D3(BJ) added. From 2 choices of reacting atoms it relaxed 112 poses with the bonds half made, tried to climb from 20 of them to saddles, and drove the bonds from 10 other starts, and found 10 paths, repeats included. 2 of the lowest paths were then tried in DFT. The record gives one that runs downhill from the gas if there is one, and otherwise the lowest, preferring those without side reactions. Each saddle has a negative curvature in DFT, and was followed down on both sides. A lower path, or another reaction altogether, may exist. Any barrier between the gas and the path's start wasn't searched for in DFT. Beside those counts, a second search from 40 new starts, with another learned potential, offered DFT one further path. The lowest product was sought from poses of the whole gas, and then by 214 relaxations in another learned potential, with the fragments set down at random sites or as in like cases' products. DFT relaxed 4 of the forms that those searches gave. The times that are listed leave out those searches' runs on the potentials.", "zero_point_terms": "They are harmonic, from the vibrations of 11 atoms at and around the reacting bonds, with all the others held. DFT's are from central differences of 0.03 Å, which soften the turning of an X–H, so that a free H₂'s or HF's reads up to about 200i cm⁻¹. "}, "known_errors": ["This sort of step hasn't been checked against measurements. Where 17 saddles from the same search were set against experiments, mostly for small molecules on silicon and metals, r²SCAN+rVV10's energy from the gas was off by 0.38 eV on average (70% of their mean size), and too low in 16. These checks, and any counts of repeated searches, are from calculations in our DFT code, another code. The quickest 26 of 28 steps that were searched afresh in both codes had the same sort of outcome, though in one a search found only a part of the path. Their r²SCAN+rVV10 barriers and other energies differed by a mean 0.018 eV (under 2%), and by at most 0.05 eV but for two reaction energies (0.13 and 0.28 eV), whose searches probably found different products. The other 2 weren't compared.", "In a random 44 steps with a whole barrier, a harder search from another seed moved that by a mean 0.04 eV (3%), and lowered no highest saddle by over 0.05 eV, but in two it found only a barrier 0.3 or 0.5 eV (5 or 48%) higher. Of eight with a partial or stray path, it lowered one by 1.05 eV (75% of those barriers' mean). Of 11 with no barrier, it gave a saddle in one. ", "Energies are electronic ones, extrapolated to no smearing, with no zero-point, thermal or entropy terms and no spin–orbit coupling. They hold for this slab and coverage, and the slab's size wasn't varied for this case.", "The usual search tries only some starts, at nearby pairs of sites, so for a dissociation it can miss a much easier route, such as an attack from another side or by a farther atom."], "reacting_bonds": {"mechanism_searched": "One P–F bond parts. The halves were drawn towards open atoms of the surface, but are free to end anywhere, or to part further.", "site_and_mechanism": "with F drawn to Ti and P to O", "bonds_to_break": ["F146–P145"], "pairs_that_the_search_drew_together": ["Ti133–F146", "O139–P145"]}, "outcome": "One saddle was found on the path. The lowest product found with no other bond of the gas parted is another form of F (on 1 Ti) + PF₂ (on 1 O and 1 Ti).", "values": [{"quantity": "barrier", "definition": "The energy of the saddle less that of the adsorbed complex. The path itself starts 0.06 eV above the latter, and no barrier between those two was calculated.", "eV": {"r²SCAN+rVV10": 0.75, "HSE06-D3(BJ)": 0.79, "rev-vdW-DF2": 0.71, "RPBE": 0.9}, "agreement": "The slab's 3 methods with dispersion span 0.08 eV, or 11% of r²SCAN+rVV10's value.", "zero_point_term_to_add_eV": {"r²SCAN+rVV10": -0.01}}, {"quantity": "saddle's energy from the gas", "definition": "The energy of the saddle less that of the reactants apart. It's negative where the saddle lies below the gas's level.", "eV": {"r²SCAN+rVV10": 0.24, "HSE06-D3(BJ)": 0.28, "rev-vdW-DF2": 0.31, "RPBE": 1.03}, "agreement": "The slab's 3 methods with dispersion agree on the sign, and span 0.07 eV, or 29% of r²SCAN+rVV10's value. RPBE, without dispersion, has the same sign as r²SCAN+rVV10.", "zero_point_term_to_add_eV": {"r²SCAN+rVV10": 0.0}}, {"quantity": "reverse barrier", "definition": "The energy of the saddle less that of the path's end.", "eV": {"r²SCAN+rVV10": 1.49, "HSE06-D3(BJ)": 1.44, "rev-vdW-DF2": 1.3, "RPBE": 1.18}, "agreement": "The slab's 3 methods with dispersion span 0.19 eV, or 13% of r²SCAN+rVV10's value.", "zero_point_term_to_add_eV": {"r²SCAN+rVV10": -0.02}}, {"quantity": "largest rise", "definition": "Each method's own largest rise from one state to a later one, between the reactants and the products, among the states that it calculated. In r²SCAN+rVV10 it's from the adsorbed complex to the saddle.", "eV": {"r²SCAN+rVV10": 0.75, "HSE06-D3(BJ)": 0.79, "rev-vdW-DF2": 0.71, "RPBE": 1.03}, "agreement": "The slab's 3 methods with dispersion span 0.08 eV, or 11% of r²SCAN+rVV10's value.", "zero_point_term_to_add_eV": {"r²SCAN+rVV10": -0.01}}, {"quantity": "adsorption energy", "definition": "The energy of the adsorbed complex less that of the reactants apart. It's negative where the gas binds, before it reacts. Only places near the reacting sites were searched.", "eV": {"r²SCAN+rVV10": -0.51, "HSE06-D3(BJ)": -0.51, "rev-vdW-DF2": -0.4, "RPBE": 0.13}, "agreement": "The slab's 3 methods with dispersion agree on the sign, and span 0.11 eV, or 22% of r²SCAN+rVV10's value. RPBE, without dispersion, has the opposite sign to r²SCAN+rVV10.", "zero_point_term_to_add_eV": {"r²SCAN+rVV10": 0.01}}, {"quantity": "reaction energy", "definition": "The energy of the path's end less that of the reactants apart. It's negative where the step releases energy. The product is the minimum in which this path ends, and may not be the lowest.", "eV": {"r²SCAN+rVV10": -1.25, "HSE06-D3(BJ)": -1.16, "rev-vdW-DF2": -0.99, "RPBE": -0.14}, "agreement": "The slab's 3 methods with dispersion agree on the sign, and span 0.26 eV, or 21% of r²SCAN+rVV10's value. RPBE, without dispersion, has the same sign as r²SCAN+rVV10.", "zero_point_term_to_add_eV": {"r²SCAN+rVV10": 0.02}}, {"quantity": "reaction energy to the lowest product found", "definition": "The energy of the same bond's splitting, to the lowest product of a separate search over sites and conformers, which a learned potential proposed and DFT relaxed. No path to that product was calculated. This case's series take this value. In it P145 is bonded to O139, F148 and F147; F146 is bonded to Ti133.", "eV": {"r²SCAN+rVV10": -1.37, "HSE06-D3(BJ)": -1.31, "rev-vdW-DF2": -1.13, "RPBE": -0.28}, "agreement": "The slab's 3 methods with dispersion agree on the sign, and span 0.24 eV, or 18% of r²SCAN+rVV10's value. RPBE, without dispersion, has the same sign as r²SCAN+rVV10."}], "rate_constants": {"about": "log₁₀ of rates in s⁻¹ over one saddle at one site, by harmonic transition-state theory. Each takes its method's energies, and r²SCAN+rVV10's quantum vibrations of the atoms that the zero-point terms cover, with those under 50 cm⁻¹ raised to that. The spread is that of the methods with dispersion. It isn't the whole error, since tunnelling, other paths, anharmonic motion and the other atoms' entropy are left out. None is given where a barrier is too low for the theory, or from a molecule that the method binds by under 3kT. They haven't been checked against measurements, and aren't rates of growth or etching.", "tables": [{"of": "From the gas over the saddle. It's for a free site and an ideal gas at 1 Torr, and holds while adsorbed molecules mostly desorb again. None is given where they would mostly fill the site.", "rates": [{"celsius": 25, "log10_per_second": {"r²SCAN+rVV10": -3.7, "HSE06-D3(BJ)": -4.4, "rev-vdW-DF2": -4.9, "RPBE": -17.1}, "spread_in_decades": 1.2}, {"celsius": 250, "log10_per_second": {"r²SCAN+rVV10": -1.6, "HSE06-D3(BJ)": -2.0, "rev-vdW-DF2": -2.3, "RPBE": -9.3}, "spread_in_decades": 0.7}, {"celsius": 600, "log10_per_second": {"r²SCAN+rVV10": -0.3, "HSE06-D3(BJ)": -0.6, "rev-vdW-DF2": -0.7, "RPBE": -4.9}, "spread_in_decades": 0.4}]}, {"of": "From the adsorbed complex over the saddle. The molecule can desorb instead, so this doesn't rank gases by how readily they react.", "rates": [{"celsius": 25, "log10_per_second": {"r²SCAN+rVV10": -0.7, "HSE06-D3(BJ)": -1.4, "rev-vdW-DF2": -0.1, "RPBE": null}, "spread_in_decades": 1.3}, {"celsius": 250, "log10_per_second": {"r²SCAN+rVV10": 4.6, "HSE06-D3(BJ)": 4.2, "rev-vdW-DF2": 4.9, "RPBE": null}, "spread_in_decades": 0.7}, {"celsius": 600, "log10_per_second": {"r²SCAN+rVV10": 7.4, "HSE06-D3(BJ)": 7.2, "rev-vdW-DF2": 7.6, "RPBE": null}, "spread_in_decades": 0.4}]}, {"of": "Backwards from the path's end over the saddle.", "rates": [{"celsius": 25, "log10_per_second": {"r²SCAN+rVV10": -12.4, "HSE06-D3(BJ)": -11.6, "rev-vdW-DF2": -9.2, "RPBE": -7.1}, "spread_in_decades": 3.2}, {"celsius": 250, "log10_per_second": {"r²SCAN+rVV10": -1.6, "HSE06-D3(BJ)": -1.2, "rev-vdW-DF2": 0.1, "RPBE": 1.3}, "spread_in_decades": 1.7}, {"celsius": 600, "log10_per_second": {"r²SCAN+rVV10": 4.1, "HSE06-D3(BJ)": 4.3, "rev-vdW-DF2": 5.1, "RPBE": 5.9}, "spread_in_decades": 1.0}]}]}, "states": {"about": "All of these are r²SCAN+rVV10's, unless a key names another method. An atom's number is its place in the cell, and a bonded neighbour is any atom within about 1.3 times the sum of the covalent radii, which at a saddle can be a mere contact. Energies count from the surface before the step, with any arriving gas far away. An imaginary wavenumber is from DFT's curvature along a direction that the optimiser's model gave, so its size is roughly a lower limit. A slab's gap and edges are those of the whole thin slab at its k-points, surface states and underside included, so they aren't the material's own. Where a molecule has no bound empty level, its LUMO is a state of its box. The dipole is the whole cell's, and is positive where its positive end is on top. Bader's charges are from VASP's smooth valence density, in basins that critic2 found, and in tests lay up to 0.23 e from those of our DFT code (about 6% of Si's, and 10% of H's). ", "in_order": [{"state": "the surface before the step", "is": "a minimum", "bonded_neighbours_Å": {"Ti133": "O109 1.77, O139 1.82, O128 1.97, O127 1.97, O123 2.03", "O139": "Ti133 1.82, Ti115 1.83"}, "bader_charges_e": {"Ti133": 2.27, "O139": -1.03}, "gap_eV": {"r²SCAN+rVV10": 2.89, "HSE06-D3(BJ)": 4.04}, "band_edges_from_the_vacuum_eV": {"r²SCAN+rVV10": {"highest_filled": -7.85, "lowest_empty": -4.97}, "HSE06-D3(BJ)": {"highest_filled": -8.58, "lowest_empty": -4.54}}, "dipole_e_Å": 0.0}, {"state": "the arriving gas", "is": "a molecule of PF₃", "lengths_Å": {"F146–P145": 1.57}, "bonded_neighbours_Å": {"P145": "F146 1.57, F147 1.57, F148 1.57", "F146": "P145 1.57"}, "bader_charges_e": {"P145": 2.4, "F146": -0.8}, "homo_lumo_gap_eV": {"r²SCAN+rVV10": 7.1, "HSE06-D3(BJ)": 8.04}}, {"state": "the adsorbed complex", "is": "a minimum off the path, the lowest that was found with the gas whole, which may lie at another site", "energy_eV": -0.51, "lengths_Å": {"F146–P145": 1.62, "F146–Ti133": 2.4, "P145–O141": 2.94}, "bonded_neighbours_Å": {"Ti133": "O109 1.79, O139 1.82, O127 1.97, O128 1.97, O123 2.04, F146 2.40", "O141": "Ti135 1.83, Ti117 1.85", "P145": "F148 1.57, F147 1.57, F146 1.62", "F146": "P145 1.62, Ti133 2.40"}, "bader_charges_e": {"Ti133": 2.3, "O141": -1.06, "P145": 2.4, "F146": -0.82, "sum over the atoms from the gas": 0.0}, "gap_eV": {"r²SCAN+rVV10": 2.88, "HSE06-D3(BJ)": 4.03}, "dipole_e_Å": 0.05}, {"state": "the path's start", "is": "a minimum", "energy_eV": -0.45, "lengths_Å": {"F146–P145": 1.62, "Ti133–F146": 2.36, "O139–P145": 2.85}}, {"state": "the saddle", "is": "a saddle", "energy_eV": 0.24, "lengths_Å": {"F146–P145": 1.92, "Ti133–F146": 2.01, "O139–P145": 1.9}, "bonded_neighbours_Å": {"Ti133": "O109 1.85, O139 1.95, O128 1.96, O123 1.96, O127 1.97, F146 2.01", "O139": "Ti115 1.89, Ti133 1.95, P145 1.90", "P145": "F147 1.60, F148 1.60, F146 1.92, O139 1.90", "F146": "P145 1.92, Ti133 2.01"}, "bader_charges_e": {"Ti133": 2.36, "O139": -1.2, "P145": 2.29, "F146": -0.73, "sum over the atoms from the gas": -0.03}, "gap_eV": {"r²SCAN+rVV10": 2.11, "HSE06-D3(BJ)": 3.15}, "dipole_e_Å": -0.3}, {"state": "the path's end", "is": "a minimum", "energy_eV": -1.25, "lengths_Å": {"F146–P145": 3.09, "Ti133–F146": 1.78, "O139–P145": 1.59}, "bonded_neighbours_Å": {"Ti133": "F146 1.78, O123 1.90, O127 1.95, O128 1.98, O109 2.00, O139 2.17", "O139": "P145 1.59, Ti115 2.04, Ti133 2.17", "P145": "F147 1.57, F148 1.65, O139 1.59", "F146": "Ti133 1.78"}, "bader_charges_e": {"Ti133": 2.38, "O139": -1.44, "P145": 2.36, "F146": -0.61, "sum over the atoms from the gas": 0.12}, "gap_eV": {"r²SCAN+rVV10": 2.4, "HSE06-D3(BJ)": 3.47}, "dipole_e_Å": -0.23, "other_bonds_since_the_reactants": "Ti138–F148 formed"}]}, "structures": {"about": "Positions in Å of the reacting groups and the atoms that hold them, with the vacuum along +z. The minima and saddles are r²SCAN+rVV10's. The slab is periodic in its plane, so two bonded atoms may be printed a cell apart.", "the path's start": "O109 1.89 1.98 16.45; Ti115 1.88 3.81 17.40; O123 1.88 -0.91 17.39; O127 -0.02 0.54 18.12; O128 3.78 0.54 18.13; Ti133 1.89 1.02 17.96; Ti138 -0.01 6.16 17.93; O139 1.88 2.65 18.82; P145 1.73 1.43 21.39; F146 1.87 0.31 20.22; F147 1.53 0.38 22.54; F148 0.22 1.75 21.14", "the saddle": "O109 1.89 2.01 16.51; Ti115 1.88 3.87 17.32; O123 1.89 -0.88 17.39; O127 -0.03 0.55 18.07; O128 3.80 0.55 18.11; Ti133 1.89 0.97 18.03; Ti138 0.00 6.18 17.95; O139 1.90 2.75 18.84; P145 1.85 2.58 20.73; F146 1.80 0.80 20.03; F147 1.05 1.86 21.91; F148 0.64 3.62 20.59", "the path's end": "O109 1.91 2.10 16.59; Ti115 1.88 3.92 17.20; O123 1.88 -0.82 17.41; O127 -0.05 0.58 18.10; O128 3.83 0.60 18.06; Ti133 1.87 0.91 18.20; Ti138 0.00 6.19 18.01; O139 1.64 2.93 18.96; P145 1.32 3.52 20.40; F146 1.97 0.54 19.93; F147 0.22 2.51 20.90; F148 0.23 4.70 19.98"}, "run_times": ["search for the step's paths with the learned potential PET-MAD and D3(BJ) (148 atoms): 2,583 s on 16 vCPUs (AMD EPYC).", "starts for a second search with the learned potential PET-MAD and D3(BJ) (148 atoms): 605 s on 8 vCPUs (AMD EPYC).", "searches for saddles and their ends with a learned potential, and not DFT (148 atoms): 40 s on one shared H100.", "single points on a second search's paths with the learned potential PET-MAD and D3(BJ) (148 atoms): 129 s on 4 vCPUs (AMD EPYC).", "r²SCAN+rVV10 relaxation in VASP, with the learned potential PET-MAD choosing the steps, 8 runs (144 to 148 atoms): 643 to 1,559 s each on 32 vCPUs (AMD EPYC, Intel Xeon).", "r²SCAN+rVV10 single point in VASP, after a rough start in RPBE, 11 runs (144 to 148 atoms): 359 to 859 s each on 32 vCPUs (AMD EPYC, Intel Xeon).", "r²SCAN+rVV10 relaxation of a molecule in VASP, with the learned potential PET-MAD choosing the steps (4 atoms): 199 s on 8 vCPUs (Intel Xeon).", "r²SCAN+rVV10 single point of a molecule in VASP, after a rough start in RPBE (4 atoms): 167 s on 8 vCPUs (AMD EPYC).", "r²SCAN+rVV10 search for saddles and their ends in VASP, with the learned potential PET-MAD choosing the steps (148 atoms): 10,126 s on 32 vCPUs (AMD EPYC).", "rev-vdW-DF2 single point in VASP, after a rough start in RPBE, 5 runs (144 to 148 atoms): 518 to 717 s each on 16 vCPUs (AMD EPYC, Intel Xeon).", "RPBE single point in VASP, after a rough start in RPBE, 5 runs (144 to 148 atoms): 458 to 703 s each on 16 vCPUs (AMD EPYC, Intel Xeon).", "HSE06-D3(BJ) single point in VASP, after a rough start in RPBE, 5 runs (144 to 148 atoms): 1,917 to 2,461 s each on 32 vCPUs (AMD EPYC).", "rev-vdW-DF2 single point of a molecule in VASP, after a rough start in RPBE (4 atoms): 34 s on 8 vCPUs (AMD EPYC).", "RPBE single point of a molecule in VASP, after a rough start in RPBE (4 atoms): 20 s on 8 vCPUs (AMD EPYC).", "HSE06-D3(BJ) single point of a molecule in VASP, after a rough start in RPBE (4 atoms): 28 s on 8 vCPUs (AMD EPYC).", "r²SCAN+rVV10 force constants by finite differences in VASP, 4 runs (144 to 148 atoms): 7,335 to 16,171 s each on 32 vCPUs (AMD EPYC, Intel Xeon).", "r²SCAN+rVV10 force constants by finite differences in VASP (4 atoms): 601 s on 8 vCPUs (AMD EPYC)."]}